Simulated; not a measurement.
{"formula": "La3Co7B2", "space_group": "C2/m", "property": "relaxed structure and formation energy", "method": {"name": "r²SCAN", "program": "dft", "known_error": "On magnetic metals in our tests, it missed measured formation enthalpies by 0.08 eV per atom and volumes by 2% on average. Its competing phases and elements may have used any of our builds. Put on one zero, their energies agreed within 0.13 meV per atom in nine of ten, but about one magnetic run in fifty ended in another state."}, "notes": ["A learned potential took the relaxation's first steps, and DFT finished it. No distortion of lower symmetry was looked for, except any that an order of spins or orbitals brings, so the crystal may be unstable against one.", "The hull is built from a list of measured and predicted phases of these elements, in the same method. Most of those were relaxed by a learned potential and then loosely by DFT, which in a few left the potential's cell as it was.", "In our tests the cohesive energies of 22 transition metals missed by 0.4 eV per atom on average, and a compound carries its elements' errors in proportion.", "The states at the Fermi level are averaged over about 0.1 eV.", "A label such as La1 counts that element's sites, in the structure's order.", "The formation energy is relative to double hcp La, ferromagnetic fcc Co (lower in r²SCAN than its usual form) and α-rhombohedral B.", "Our list of phases has no other structure of this formula, so none was compared.", "r²SCAN puts the magnetic metals Cr, Fe and Co too low in energy beside many of their compounds, so one that has been made can seem unstable, most of all where that element is among its competing phases. In our tests, the formation energies of CoSb, Co₂P, Zr₂Co, HfCo₂, FeGe, FeSi and Cr₃Si lay about 0.1 to 0.2 eV per atom above measured ones, but those of Pt's alloys with Cr or Fe (CrPt₃, FePt, FePt₃ and Fe₃Pt) lay about as far below.", "r²SCAN can give a metal moments that are too large, or that the real one lacks, and can choose the wrong order."], "values": {"formation_energy_eV_per_atom": -0.087, "energy_above_hull_meV_per_atom": 119, "cohesive_energy_eV_per_atom": 4.86, "band_gap_eV": 0.0, "states_at_fermi_level_per_eV_per_atom": 0.57, "unenhanced_sommerfeld_coefficient_mJ_per_K2_per_mol_of_atoms": 1.36, "density_g_per_cm3": 8.32, "volume_Å3_per_atom": 14.16, "magnetic_order": "ferrimagnetic", "kind_of_order_is_decided_in_this_method": true, "net_moment_μB_per_formula_unit": 3.47, "dimensions_of_bonding": 3, "is_polar": false, "nearest_neighbours_Å": {"Co–B": 2.04, "Co–Co": 2.48, "La–Co": 2.91}, "neighbours": {"La1": "12 Co (4 at 2.91, 4 at 2.98 and 4 at 3.03 Å), 6 B (4 at 3.00 and 2 at 3.10 Å) and 2 La at 3.11 Å", "La2": "12 Co at 3.03 to 3.26 Å and 4 La (1 at 3.11, 2 at 3.15 and 1 at 3.19 Å)", "Co1": "6 Co (4 at 2.55 and 2 at 2.74 Å) and 6 La (4 at 3.03 and 2 at 3.15 Å) [icosahedron]", "Co2": "2 B at 2.05 and 2.07 Å (97° apart), 6 Co (2 at 2.57, 1 at 2.72 and 3 at 2.74 Å) and 5 La (2 at 2.91, 1 at 3.03 and 2 at 3.11 Å)", "Co3": "2 B at 2.04 and 2.09 Å (93° apart), 6 Co at 2.48 to 2.84 Å and 5 La at 2.98 to 3.26 Å", "B": "6 Co at 2.04 to 2.09 Å and 3 La (2 at 3.00 and 1 at 3.10 Å)"}, "lowest_mixture_of_other_formulas": [{"formula": "LaCo3", "space_group": "R-3m", "share_of_atoms": 0.5, "formation_energy_eV_per_atom": -0.036, "structure_is_from": "Alexandria"}, {"formula": "LaCo2B2", "space_group": "I4/mmm", "share_of_atoms": 0.417, "formation_energy_eV_per_atom": -0.437, "structure_is_from": "the Materials Project"}, {"formula": "LaCo", "space_group": "P6_3/mmc", "share_of_atoms": 0.083, "formation_energy_eV_per_atom": -0.07, "structure_is_from": "our own calculations"}], "energy_above_that_mixture_meV_per_atom": 119}, "structure": {"cell": {"a": 9.286, "b": 5.143, "c": 7.898, "beta": 115.72}, "sites": [["La", "2a", 0, 0, 0], ["La", "4i", 0.1412, 0, 0.4364], ["Co", "2d", 0, 0.5, 0.5], ["Co", "4i", 0.4375, 0, 0.8089], ["Co", "8j", 0.1771, 0.2591, 0.8007], ["B", "4i", 0.3299, 0, 0.9897]], "relaxed_in": "r²SCAN", "before_relaxation": {"source": "a guess, made by putting other elements into a known structure and scaling its cell", "space_group": "R-3m", "cell": {"a": 5.182, "c": 21.711}, "sites": [["La", "3a", 0, 0, 0], ["La", "6c", 0, 0, 0.1431], ["Co", "3b", 0, 0, 0.5], ["Co", "18h", 0.1664, 0.8336, 0.2624], ["B", "6c", 0, 0, 0.3336]]}}, "notes_on_the_results": {"notes": ["The crystal's relaxation began in space group R-3m with 12 atoms in the primitive cell, and didn't keep that symmetry."]}, "run_times": {"relaxation_and_ground_state": ["The learned potential PET-OMat, first guess at the structure, which DFT may not use (12 atoms): 9 s on 4 vCPUs (AMD EPYC).", "r²SCAN single point, 6 runs (12 atoms): from 10 s (320 k-points, light settings) to 47 s (320 k-points, spin-polarised, light settings) on 4 vCPUs (AMD EPYC), summing to 2.8 min.", "r²SCAN single point, 21 runs (spin-polarised): from 10 s (12 atoms, 392 k-points, light settings) to 77 s (24 atoms, 392 k-points) on 16 vCPUs (AMD EPYC), summing to 13 min.", "r²SCAN relaxation, 5 runs (spin-polarised): from 14 s (12 atoms, 245 k-points, 6 steps) to 88 s (12 atoms, 245 k-points, 17 steps) on 16 vCPUs (AMD EPYC), summing to 3.8 min.", "r²SCAN single point (12 atoms, 108 k-points, spin-polarised): 7.0 min on 4 vCPUs (AMD EPYC).", "r²SCAN single point with band energies (12 atoms, 784 k-points, bands at 399 k-points, spin-polarised): 70 s on 16 vCPUs (AMD EPYC).", "Together these used 5.3 vCPU-hours."]}}